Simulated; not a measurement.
{"property": "adsorption energy", "adsorbate": "hexyne", "adsorbate_name": "3-hexyne", "adsorbate_formula": "C6H10", "surface": "TiN(111), with a full layer of O in the places of the next N, and H on one O in three", "series": ["Adsorption of hexyne on the metals, nitrides and oxides that meet in selective deposition, changing the surface", "Adsorption of hexyne on TiN(111), changing how the surface is ended"], "definition": "The energy of the slab with one adsorbate, less those of the relaxed clean slab and the free adsorbate, so that a negative one means binding. It has no zero-point, thermal or spin–orbit term.", "method": "Plane-wave PAW DFT, with a dipole correction and Gaussian smearing of 0.2 eV, extrapolated to none. r²SCAN+rVV10 relaxed the slabs at a cutoff of 570 eV with a shifted 2×2 mesh, and their energies are single points with a shifted 3×3 mesh. rev-vdW-DF2 and vdW-DF2 each relaxed the lowest structure and its references again, with no search of its own (so a looser form may be lower in it) and with the slab scaled to its own lattice, at 510 eV (570 for vdW-DF2). The free adsorbate is in a box, at Γ with 0.01 eV of smearing, relaxed from a conformer that the learned potential OrbMol chose. The DFT code's cutoffs are the middle of a smooth edge, and its single points have its search for lower electronic states. The slab's runs have no spin.", "slab": "The slab was cut from the bulk crystal, with 7 atomic layers, of which 4 are Ti. The lowest 3 are held at the bulk's places. A held layer of O covers its back. Its pattern was then repeated in a wider cell. Its cell has 84 Ti, 63 N, 42 O and 7 H, and one adsorbate on one side, which is 0.62 per nm².", "search": "The learned potential PET-MAD with D3 and another learned potential proposed poses from 240 starts and 48 further moves. DFT took a few steps in 10 trials, and went on to relax 3. The search was for the whole molecule, and didn't look for its reactions, whose products may lie much lower. Starts were put in contact, so a barrier may lie between the gas and a structure here.", "known_errors": "This sort of face wasn't checked against measurements. On others r²SCAN+rVV10 mostly bound small adsorbates too strongly, with mean errors of 23% for atoms, radicals and CO on bare metals, 31% for other molecules there and 41% on bare conducting compounds. Against the RPA on its own structures, on Cu, Ru, Mo and TiN, r²SCAN+rVV10 bound molecules more strongly by 0.42 eV on average (44%, in 38 cases), and atoms and radicals by 0.45 eV (12%, in 17). rev-vdW-DF2 did so by 21% and 13%. In 70 random cases, two searches that were at least as thorough as this one differed by over 0.05 eV in five (by up to 1.2 eV, or about 50%), and in a sixth only one of them found a minimum with the molecule whole. So a lower structure is missed in a few per cent or more. In 25 cases, 1.3 to 2 times the area moved the energy by 0.02 eV on average (1%), and 0.19 at most. On ten metallic faces two more held layers moved CO's and O's energies by 0.06 eV on average (2%), and by 0.13 at most.", "notes": ["The full, ordered layer is an idealised ending."], "adsorption_energy_eV": {"r²SCAN+rVV10": -0.85, "rev-vdW-DF2": -0.78, "vdW-DF2": -0.75}, "agreement": "The 3 functionals agree on the sign. They span 0.10 eV, or 12% of r²SCAN+rVV10's value.", "log10_of_the_desorption_rate_per_s": {"about": "Only an estimate, which takes the binding energy for the barrier. Its prefactor of 1e16 per second is assumed, and could be off by two or three powers of ten. Each 0.1 eV of error in the energy is about another, and r²SCAN+rVV10 mostly binds too strongly, so the true rate is probably higher, and may lie outside the range. A reaction may come first.", "150 °C": {"r²SCAN+rVV10": 6, "range_over_the_functionals": [6, 7]}, "300 °C": {"r²SCAN+rVV10": 9, "range_over_the_functionals": [9, 9]}}, "in_r²SCAN+rVV10": {"geometry": {"about": "A bond here is a distance within 0.4 Å of the sum of two covalent radii, or 0.3 Å with H.", "binding": "No atom of it is within bonding distance of the surface, and it has no ordinary hydrogen bond.", "pair_that_comes_nearest_to_a_bond_ang": {"adsorbate C to surface H": 2.08}, "height_of_its_lowest_C_over_the_outermost_O_ang": 2.98, "largest_move_in_the_slab_but_for_H_ang": {"O": 0.01}, "shortest_distance_to_its_periodic_images_ang": 5.77}, "parts_of_the_energy_eV": {"straining_the_slab": 0.02, "straining_the_adsorbate": 0.01, "between_its_periodic_images_without_the_slab": 0.0, "joining_the_two_in_those_shapes": -0.88}, "rVV10's_term_within_the_whole_eV": -0.42, "bader_charges_e": {"net_on_the_adsorbate's_atoms": 0.05}, "dipole_of_the_free_adsorbate_debye": 0.13, "work_function_clean_and_covered_eV": [3.53, 3.48], "structure": {"about": "In Å, from the slab's nearest atom, with z along the outward normal.", "cell_ang": [[13.688, 0.0, 0.0], [-6.844, 11.855, 0.0], [0.0, 0.0, 34.0]], "adsorbate": ["C 1.97 -2.28 1.93", "C 0.47 -2.01 1.98", "C 0.15 -0.59 1.99", "C -0.08 0.60 1.99", "C -0.40 2.02 1.97", "C -1.91 2.28 1.94", "H 2.42 -1.78 1.07", "H 2.15 -3.36 1.86", "H 2.46 -1.91 2.83", "H 0.02 -2.48 2.86", "H -0.01 -2.46 1.10", "H 0.05 2.50 2.85", "H 0.06 2.47 1.09", "H -2.36 1.76 1.09", "H -2.10 3.35 1.85", "H -2.39 1.92 2.86"], "nearest_atoms_of_the_slab": ["H 0.00 0.00 0.00", "O 0.97 -2.82 -1.09", "H 3.89 -3.39 -0.01", "O -0.99 2.82 -1.09", "H -3.91 3.37 -0.01", "O 2.92 -0.57 -1.08", "O -2.94 0.57 -1.08", "O 1.94 2.26 -1.08", "O -1.96 -2.26 -1.08", "O 3.90 -3.39 -0.97", "H 0.98 5.10 -0.01", "H -1.00 -5.10 -0.01", "O -0.01 0.00 -0.98", "O -3.92 3.38 -0.97", "Ti -2.56 2.21 -2.11", "Ti 0.33 1.76 -2.11", "Ti -0.65 -3.31 -2.11", "Ti 1.34 -1.17 -2.11", "O 0.97 5.08 -0.97", "O -0.99 -5.08 -0.97", "Ti 4.24 -1.61 -2.10", "O -1.96 5.64 -1.08", "O 1.95 -5.64 -1.08", "Ti 2.19 -3.98 -2.10", "Ti -0.74 4.49 -2.10"]}}, "as_the_other_functionals_relaxed_it": {"rev-vdW-DF2": {"lattice_longer_by_percent": 0.1, "distance_from_its_C_to_H_ang": 2.09}, "vdW-DF2": {"lattice_longer_by_percent": 2.5, "distance_from_its_C_to_H_ang": 2.21}}, "orbital_levels_from_the_vacuum_eV": {"about": "An empty level within 1.2 eV of the vacuum is left out.", "r²SCAN+rVV10": {"free_adsorbate": {"highest_filled": -6.05}}}, "runs_below": "They are those on the slab with its adsorbate, and any that ran out of memory. The references' had like inputs, and are left out with their warnings. The first steps were stopped after six on purpose, which the DFT code can call a failure.", "run_times": ["run in the DFT code that needed more memory, 3 runs: 30 to 431 s each on 8 vCPUs (AMD EPYC, Intel Xeon).", "relaxations with a learned potential, and not DFT (212 atoms): 48 s on one shared H100.", "search for poses with the learned potential PET-MAD-S 1.6.0 and D3 (212 atoms): 2,348 s on 16 vCPUs (AMD EPYC).", "r²SCAN+rVV10 first steps from several poses in the DFT code, 3 runs (212 atoms): 1,385 to 2,642 s each on 16 vCPUs (AMD EPYC, Intel Xeon).", "r²SCAN+rVV10 relaxation, 3 runs (212 atoms): 258 to 2,050 s each on 16 vCPUs (AMD EPYC, Intel Xeon).", "r²SCAN+rVV10 single point (212 atoms): 551 s on 32 vCPUs (AMD EPYC).", "rev-vdW-DF2 relaxation (212 atoms): 864 s on 16 vCPUs (AMD EPYC).", "rev-vdW-DF2 single point (212 atoms): 173 s on 32 vCPUs (AMD EPYC).", "vdW-DF2 relaxation (212 atoms): 924 s on 16 vCPUs (AMD EPYC).", "vdW-DF2 single point (212 atoms): 222 s on 32 vCPUs (AMD EPYC)."]}